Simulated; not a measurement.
{"formula": "Sc6CuSb2", "space_group": "P-62m", "property": "orbital make-up of the electronic states", "method": {"name": "r²SCAN, with Löwdin's projections of the states", "program": "our DFT code", "known_error": "In our tests on 61 crystals, our DFT code and VASP agreed within 0.05 eV on a centre and 1 point on a share nine times in ten, but another choice of orbitals often changes a share by 10 to 60% of itself, and typically moves a centre by 0.1 eV, or by 0.3 for an early metal's d and 0.7 for a metal's p."}, "notes": ["Our DFT code projects the states on free atoms' orbitals, made orthogonal by Löwdin's method, and our own script averages over energy, so counts and shares are approximate.", "A shell's centre is the mean energy of the middle 80% of its filled states, over all its element's atoms, and its marks are the means around their 10% and 90% points. Its count includes its share of the bonds, so a formally empty shell has one too.", "Energies are from the Fermi level, and states are counted down to −12 eV, or −17 for Sc 3d, Sb 5s and Sb 5p. A shell may have gaps between its marks, so its centre is a mean and needn't be a level. Weight in a distant band can pull a mark far out, and the centre too.", "Densities of states are of both spins, and are converged to about 5%, except beside narrow peaks and in dips. Those at the Fermi level are averaged over about 0.1 eV, so beside a steep edge they take in its tail.", "The rest of the states lies in shells that aren't named, such as most elements' outer s, or in no orbital, as between the atoms. Most metals' empty p shells aren't projected on, so their neighbours' counts and shares take in part of that weight.", "The d shell of Sc is wide enough to take in part of the neighbours' states, so its weight in the filled states and at the Fermi level can be too high.", "These states are calculated without spin–orbit coupling, which would split Sb 5p.", "The remaining notes are on the crystal's structure and ground state.", "r²SCAN can give a metal moments that are too large, or that the real one lacks, and can choose the wrong order."], "values": {"filled_shells": {"Sc 3d": {"electrons_per_atom": 1.9, "centre_eV": -1.58, "lower_mark_eV": -4.3, "upper_mark_eV": -0.3}, "Cu 3d": {"electrons_per_atom": 9.6, "centre_eV": -3.46, "lower_mark_eV": -3.8, "upper_mark_eV": -3.2}, "Sb 5s": {"electrons_per_atom": 1.6, "centre_eV": -10.2, "lower_mark_eV": -10.7, "upper_mark_eV": -8.2}, "Sb 5p": {"electrons_per_atom": 4.1, "centre_eV": -3.46, "lower_mark_eV": -4.8, "upper_mark_eV": -1.7}}, "states_at_the_fermi_level_per_eV_per_atom": 0.67, "mean_states_per_eV_per_atom_in_ranges_from_the_fermi_level": {"−1.5 to 0 eV": 0.72, "−0.3 to 0 eV": 0.58, "0 to 0.3 eV": 1.0, "0 to 1.5 eV": 1.03}, "shares_at_the_fermi_level_percent": {"Sc 3d": 85, "Sb 5p": 2, "Cu 3d": 2, "the rest": 11}, "states_at_the_fermi_level_per_eV_per_atom_of_its_element": {"Sc 3d": 0.85, "Cu 3d": 0.1, "Sb 5s": 0.007, "Sb 5p": 0.062}}, "structure": {"cell": {"a": 7.668, "c": 3.951}, "sites": [["Sc", "3f", 0.4022, 0, 0], ["Sc", "3g", 0.7616, 0, 0.5], ["Cu", "1a", 0, 0, 0], ["Sb", "2d", "1/3", "2/3", 0.5]], "relaxed_in": "r²SCAN", "starting_structure": "a calculated one from the Alexandria database"}, "ground_state": {"method": "r²SCAN", "program": "our DFT code", "energy_above_hull_meV_per_atom": 22, "magnetic_order": "ferromagnetic"}, "notes_on_the_results": {"notes": ["Within 1.5 eV of the Fermi level the density of states, per eV and atom and averaged over about 0.1 eV, is highest (1.24) at +1.00 eV. Within 1.5 eV of the Fermi level it is lowest (0.47) at −0.35 eV."]}, "run_times": {"this_property": ["Our DFT code, r²SCAN single point with density of states (9 atoms, 324 k-points, 1,700-point k-mesh for the density of states, spin-polarised): 59 s on 16 vCPUs (AMD EPYC)."]}}